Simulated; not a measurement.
{"formula": "Cs2ZnCl4", "space_group": "Pnma", "property": "large polarons", "method": {"name": "r²SCAN+rVV10, by Fröhlich's model and Feynman's solution of it, from the band masses, the Born charges and the vibrations at Γ, with the response to a field in r²SCAN", "program": "dft", "known_error": "In our tests on six simple semiconductors and halides, the electrons' coupling lay within 20% of the value that follows from measurements in five (listed by Devreese, arXiv:cond-mat/0004497) and was half of it in CuCl (whose measured phonon we took from memory), and holes, edges of d or f bands and compounds of Pb, Bi or Po weren't tested."}, "notes": ["Masses are in electron masses, at the polar phonons' energy from each band edge, and α is the Fröhlich coupling. The model leaves out short-range forces, which can trap a carrier whatever its α.", "The remaining notes are on the crystal's structure and ground state.", "The gap of a halide in r²SCAN+rVV10 is typically 25 to 35% too narrow, by our tests."], "caution": "Some of these results are doubtful; see the notes after them.", "structure": {"cell": {"a": 9.736, "b": 7.266, "c": 12.682}, "sites": [["Cs", "4c", 0.0255, 0.25, 0.1695], ["Cs", "4c", 0.3592, 0.25, 0.8978], ["Zn", "4c", 0.2613, 0.25, 0.5793], ["Cl", "4c", 0.1891, 0.25, 0.41], ["Cl", "4c", 0.4914, 0.25, 0.6046], ["Cl", "8d", 0.1699, -0.0028, 0.6544]], "relaxed_in": "r²SCAN+rVV10", "starting_structure": "a calculated one from the Materials Project"}, "values": {"electron_frohlich_coupling": null, "electron_polaron_binding_meV": null, "electron_polaron_mass_m_e": null, "hole_frohlich_coupling": null, "hole_polaron_binding_meV": null, "hole_polaron_mass_m_e": null, "mean_longitudinal_polar_phonon_meV": null}, "ground_state": {"method": "r²SCAN+rVV10", "program": "dft", "energy_above_hull_meV_per_atom": 0, "magnetic_order": "none"}, "notes_on_the_results": {"notes": ["A polar vibration is so soft that the coupling depends on small errors in the forces. The lowest polar one lies at 29 cm⁻¹, and its kinetic energy is 64% Cs, 25% Cl and 11% Zn. Adding (2.5 meV)² to the square of each vibration's energy changes the coupling by more than our limit of 8%.", "ε∞ is 2.64 and ε₀ is 6.75, and 1/ε∞ − 1/ε₀, as a mean over directions, is 0.230. The longitudinal polar modes that screen most lie between 5 and 39 meV. One mean stands for them only roughly. Of all this, only ε∞ counts as a value.", "Electrons, at Γ: the conductivity mass is 0.42, and α uses ⟨√m⟩² = 0.42. Summed over the polar modes, α is 4.73, and with a mean phonon of 15 meV the length √(ħ/2mω) is 24.5 Å. The polaron is bound by 76.7 meV, and its mass is 1.4. None of these numbers for the electrons counts as a value, since they rest on that soft vibration.", "Holes, at Γ: the conductivity mass is 1.4, and α uses ⟨√m⟩² = 2.1. Summed over the polar modes, α is 10.48, and with a mean phonon of 15 meV the length √(ħ/2mω) is 10.9 Å. The polaron is bound by 220 meV, and its mass is 1600. With the band's anisotropy, the coupling is taken to add to the polaron's mass as α = 16.25 would in a round band. By direction and band, the masses run from about 0.51 to 6.2 or more, so one mass stands for them only roughly. The polaron's binding and mass are unsure, since so strongly coupled a carrier may well trap itself and hop, which a large polaron's model doesn't describe. None of these numbers for the holes counts as a value, since they rest on that soft vibration.", "The remaining notes are on the crystal's structure and ground state.", "Learned potentials relaxed some other structures of this formula and put them higher, and DFT didn't calculate them, so one may still be lower."]}, "run_times": {"this_property": ["r²SCAN+rVV10 finite-difference Γ-point phonons with their ground state (28 atoms, 12 k-points): 2.9 min on 16 vCPUs (AMD EPYC).", "r²SCAN DFPT permittivity and Born charges with their ground state (28 atoms, 12 k-points, further k-points of its own for the field's response): 32 s on 16 vCPUs (AMD EPYC).", "r²SCAN+rVV10 single point with band energies (28 atoms, 12 k-points, bands at 56 k-points): 41 s on 16 vCPUs (AMD EPYC).", "Together these used 66 vCPU-minutes."]}}